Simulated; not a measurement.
{"series": "desorption of a group V dimer, as the top layers change (reaction: 2 As (top layer) → As₂(g) + a dimer vacancy; crystal: Si; face: (001)-2×1; cover of the other sites: none; at the two atoms of one dimer (bare As and bare As))", "what_changes": "the top layers", "about": "These values are gathered from the members' own records, and the series may have further members that aren't given here. A pair of members is compared in the methods that have both. The methods disagree on it if two put it in opposite orders, each by more than any stated margin, and it's otherwise too close to tell if one is within that margin. Signs are counted likewise. A percentage is null where the mean size is within the margin. Agreement between methods doesn't show that they're right.", "quantities": [{"quantity": "the largest rise on the whole way from the reactants to the products, any desorption included, in eV", "methods_and_checks": ["Plane-wave PAW DFT on slabs in the DFT code, with no zero-point terms. A learned potential proposed the structures, r²SCAN+rVV10 converged them, and any other method is a single point on those. This sort of step hasn't been checked against measurements. Where 17 of our saddles' energies from the gas were set against experiments, mostly for small molecules on silicon and metals, r²SCAN+rVV10 was off by 0.38 eV on average (70% of their mean size), and too low in 16. On the same structures the error was 0.30 eV (55%) in rev-vdW-DF2, 0.28 eV (51%) in RPBE. RPBE has no dispersion term, so can put a state that dispersion binds, as it does a large adsorbed molecule, far too high. The methods' agreement is therefore also counted without it."], "members": [{"member": "one whole layer of the element that leaves", "note": "No saddle was found. Its own record lists a doubt.", "r²SCAN+rVV10": 6.53, "HSE06-D3(BJ)": 6.96, "rev-vdW-DF2": 6.16, "RPBE": 5.42}, {"member": "the crystal's own", "note": "No saddle was found. Its own record lists a doubt. The program warned of one of its states in RPBE.", "r²SCAN+rVV10": 5.37, "HSE06-D3(BJ)": 5.95, "rev-vdW-DF2": 4.93, "RPBE": 4.25}], "agreement": {"margin": 0.03, "all methods but RPBE": {"on_each_member's_sign": {"agree": 2, "disagree": 0}, "on_each_pair's_order": {"agree": 1, "disagree": 0}}, "all methods": {"on_each_member's_sign": {"agree": 2, "disagree": 0}, "on_each_pair's_order": {"agree": 1, "disagree": 0}}, "HSE06-D3(BJ) against r²SCAN+rVV10": {"on_each_member's_sign": {"agree": 2, "disagree": 0}, "on_each_pair's_order": {"agree": 1, "disagree": 0}, "mean_difference": 0.505, "mean_absolute_difference_as_percent_of_the_mean_size": 8.5, "mean_absolute_difference_in_changes_between_members_as_percent_of_their_mean_size": 12.9}, "rev-vdW-DF2 against r²SCAN+rVV10": {"on_each_member's_sign": {"agree": 2, "disagree": 0}, "on_each_pair's_order": {"agree": 1, "disagree": 0}, "mean_difference": -0.405, "mean_absolute_difference_as_percent_of_the_mean_size": 6.8, "mean_absolute_difference_in_changes_between_members_as_percent_of_their_mean_size": 6.0}, "RPBE against r²SCAN+rVV10": {"on_each_member's_sign": {"agree": 2, "disagree": 0}, "on_each_pair's_order": {"agree": 1, "disagree": 0}, "mean_difference": -1.12, "mean_absolute_difference_as_percent_of_the_mean_size": 18.7, "mean_absolute_difference_in_changes_between_members_as_percent_of_their_mean_size": 0.9}}}, {"quantity": "the reaction energy, in eV", "methods_and_checks": ["Plane-wave PAW DFT on slabs in the DFT code, with no zero-point terms. A learned potential proposed the structures, r²SCAN+rVV10 converged them, and any other method is a single point on those. This sort of step hasn't been checked against measurements. Where 17 of our saddles' energies from the gas were set against experiments, mostly for small molecules on silicon and metals, r²SCAN+rVV10 was off by 0.38 eV on average (70% of their mean size), and too low in 16. On the same structures the error was 0.30 eV (55%) in rev-vdW-DF2, 0.28 eV (51%) in RPBE. RPBE has no dispersion term, so can put a state that dispersion binds, as it does a large adsorbed molecule, far too high. The methods' agreement is therefore also counted without it."], "members": [{"member": "one whole layer of the element that leaves", "note": "Its own record lists a doubt.", "r²SCAN+rVV10": 6.53, "HSE06-D3(BJ)": 6.96, "rev-vdW-DF2": 6.16, "RPBE": 5.42}, {"member": "the crystal's own", "note": "Its own record lists a doubt. The program warned of one of its states in RPBE.", "r²SCAN+rVV10": 5.37, "HSE06-D3(BJ)": 5.95, "rev-vdW-DF2": 4.93, "RPBE": 4.25}], "agreement": {"margin": 0.03, "all methods but RPBE": {"on_each_member's_sign": {"agree": 2, "disagree": 0}, "on_each_pair's_order": {"agree": 1, "disagree": 0}}, "all methods": {"on_each_member's_sign": {"agree": 2, "disagree": 0}, "on_each_pair's_order": {"agree": 1, "disagree": 0}}, "HSE06-D3(BJ) against r²SCAN+rVV10": {"on_each_member's_sign": {"agree": 2, "disagree": 0}, "on_each_pair's_order": {"agree": 1, "disagree": 0}, "mean_difference": 0.505, "mean_absolute_difference_as_percent_of_the_mean_size": 8.5, "mean_absolute_difference_in_changes_between_members_as_percent_of_their_mean_size": 12.9}, "rev-vdW-DF2 against r²SCAN+rVV10": {"on_each_member's_sign": {"agree": 2, "disagree": 0}, "on_each_pair's_order": {"agree": 1, "disagree": 0}, "mean_difference": -0.405, "mean_absolute_difference_as_percent_of_the_mean_size": 6.8, "mean_absolute_difference_in_changes_between_members_as_percent_of_their_mean_size": 6.0}, "RPBE against r²SCAN+rVV10": {"on_each_member's_sign": {"agree": 2, "disagree": 0}, "on_each_pair's_order": {"agree": 1, "disagree": 0}, "mean_difference": -1.12, "mean_absolute_difference_as_percent_of_the_mean_size": 18.7, "mean_absolute_difference_in_changes_between_members_as_percent_of_their_mean_size": 0.9}}}]}